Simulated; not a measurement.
{"formula": "BiMgIrO6", "space_group": "P-31c", "property": "refractive index and optical absorption", "method": {"name": "r²SCAN by independent particles, moved to HSE06's gap, without excitons, local fields, phonons or spin–orbit coupling", "program": "dft", "known_error": "In our test on PbTe, whose gap spin–orbit coupling nearly closes, this method falsely made it a solar cell of 28% efficiency."}, "notes": ["In a magnet one shift for all transitions is crude, and those within an ion's own shell, which colour many such crystals, are missing. With Bi, spin–orbit coupling could lower the edge by anything from almost nothing to about 1.2 eV, and no value from this spectrum is corrected for that. If p, d or f levels of Bi and Ir form a band edge, spin–orbit coupling mixes them, which can brighten a weak or forbidden transition, though not one that parity forbids.", "Spin–orbit coupling, which is left out, may change the gap and this spectrum.", "The onsets share the error of HSE06's gap. In our one test on a magnet of a 4d or 5d metal HSE06's gap was about 2 eV wider than the measured one, and in 44 magnetic insulators of 3d metals it missed by 0.7 eV on average.", "Coordinates of k are in the reciprocal axes of the conventional cell.", "The remaining notes are on the crystal's structure and ground state.", "The ground state's two gaps alone don't show whether spin–orbit coupling has inverted the bands.", "With spin–orbit coupling a gap in r²SCAN is usually too narrow, unless the bands are inverted, so it needn't be nearer the real one than the gap without.", "The magnetic orders were compared without spin–orbit coupling, which is strong on Ir, and can change which is lowest.", "r²SCAN can choose the wrong magnetic order, or give one to a crystal that really has none."], "caution": "Some of these results are doubtful; see the notes after them.", "values": {"refractive_index_at_long_wavelengths": 4.34, "electronic_permittivity": 18.8, "refractive_index_at_589_nm": 3.04, "refractive_index_at_589_nm_by_polarisation": {"across c": 3.25, "along c": 2.59}, "birefringence_at_long_wavelengths": 2.046, "birefringence_at_589_nm": 0.666, "abbe_number": null, "onset_of_direct_absorption_at_1_per_μm_eV": 0.88, "onset_above_band_gap_eV": 0.0, "onset_of_direct_absorption_at_10_per_μm_eV": 0.9, "direct_absorption_at_589_nm_per_μm": 31, "efficiency_of_an_ideal_solar_cell_0.5_μm_thick_by_direct_absorption_percent": 28.6}, "structure": {"cell": {"a": 5.364, "c": 8.656}, "sites": [["Bi", "2c", "1/3", "2/3", 0.25], ["Mg", "2b", 0, 0, 0], ["Ir", "2d", "2/3", "1/3", 0.25], ["O", "12i", 0.0348, 0.3609, 0.6282]], "relaxed_in": "r²SCAN", "starting_structure": "a calculated one from the Alexandria database"}, "ground_state": {"method": "r²SCAN", "program": "dft", "energy_above_hull_meV_per_atom": 67, "magnetic_order": "antiferromagnetic"}, "notes_on_the_results": {"notes": ["Spin–orbit coupling takes much of r²SCAN's gap, so this spectrum, which lacks it, may be far from the real one.", "Every transition is moved up by 0.39 eV, which makes the least direct gap 0.88 eV, as in HSE06. That is also its band gap.", "The transition across r²SCAN's least direct gap, at a point near k = (0.2, 0.2, 0.24), is weak: its Kane energy 2|p|²/m is 0.01 eV, as a mean over polarisations. No transition at that point up to 3.0 eV higher has a mean Kane energy of 1 eV. But absorption is strong just above that gap, so the transition across the least direct gap doesn't describe the edge.", "The polarisations' onsets lie close together: their spread, from where one reaches 1 per μm to where all do, is 0.02 eV.", "Up to 8 eV, the mean ε₂, smoothed by 0.1 eV, has peaks of 38 at 1.1 eV, 10 at 2.2 eV, 3.4 at 4.7 eV and 3.4 at 6.2 eV.", "Light of 589 nm lies above the direct gap, so the index there is the real part of a complex one, which we haven't tested and which can change fast with the wavelength. The mean index doesn't rise from 656 nm to 486, where it is 1.75 and 1.56, so it has no Abbe number.", "Sunlight (AM1.5G) offers 52.1 mA/cm² above the band gap of 0.88 eV, of which a film 500 nm thick on a mirror, with no reflection at its front, absorbs 52.1. With only the radiative loss of a perfect absorber with that gap, a film's efficiency would be 28.6%.", "HSE06 can hold up moments and open a false gap in a compound of a 4d or 5d metal that is really a metal, as many ruthenates and molybdates are.", "The remaining notes are on the crystal's structure and ground state.", "Without a U, the gap in r²SCAN of a compound with moments on an open d shell can be several times too narrow."]}, "run_times": {"this_property": ["HSE06 single point with band energies (18 atoms, 48 k-points, bands at 8 k-points, spin-polarised): 1.8 min on 16 vCPUs (AMD EPYC).", "PBEsol+U single point, 4 runs (18 atoms, 18 k-points, spin-polarised): 12 to 18 s each on 4 vCPUs (AMD EPYC), summing to 60 s.", "PBEsol+U search for the lowest filling of the orbitals (18 atoms, 18 k-points, spin-polarised, light settings): 9 s on 4 vCPUs (AMD EPYC).", "HSE06 single point with band energies (18 atoms, 48 k-points, bands at 8 k-points, spin-polarised): 3.3 min on 16 vCPUs (AMD EPYC).", "r²SCAN single point with independent-particle optics, 2 runs (18 atoms, 245 k-points, spin-polarised): 36 s (1 k-point for the optics, 31 empty bands) and 8.2 min (60 empty bands, k·p interpolation between the k-points) on 16 vCPUs (AMD EPYC).", "Together these used 3.8 vCPU-hours."]}}